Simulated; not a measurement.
{"formula": "Cr2Rh3Ir4", "space_group": "C2/m", "property": "electric field gradients and quadrupole couplings", "method": {"name": "r²SCAN", "program": "dft", "known_error": "These runs use the DFT code's usual PAW data, as the ground state did."}, "notes": ["The gradients are for atoms at rest. Vzz is the tensor's principal value of largest size. A coupling is the size of eQVzz/h, for the isotope's tabulated quadrupole moment Q (Stone, IAEA, INDC(NDS)-0833, 2021). A site's number counts its element's sites in the structure's order.", "Spin–orbit coupling is left out, which can move the gradients at and beside Ir. In our tests it moved some heavy elements' by next to nothing, and Bi's in Bi₂Se₃ by over half.", "The gradients are those of the magnetic state, whose order, uneven filling of the orbitals or slight distortion can give a site a gradient or an asymmetry that the structure's symmetry forbids. Where it makes a site's atoms differ, the largest is given. An NQR line leaves out the hyperfine field of that order, which would split it.", "The remaining notes are on the crystal's structure and ground state.", "r²SCAN puts the magnetic metals Cr, Fe and Co too low in energy beside many of their compounds, so one that has been made can seem unstable, most of all where that element is among its competing phases.", "r²SCAN can give a metal moments that are too large, or that the real one lacks, and can choose the wrong order."], "caution": "Some of these results are doubtful; see the notes after them.", "structure": {"cell": {"a": 8.493, "b": 3.81, "c": 8.065, "beta": 108.51}, "sites": [["Cr", "4i", 0.3349, 0, 0.7812], ["Rh", "2a", 0, 0, 0], ["Rh", "4i", 0.3314, 0, 0.4454], ["Ir", "4i", 0.0029, 0, 0.6669], ["Ir", "4i", 0.3357, 0, 0.1111]], "relaxed_in": "r²SCAN", "starting_structure": "a calculated one from the Alexandria database"}, "values": {"sites": {"Cr": {"Vzz_1e21_V_per_m2": -1.08, "asymmetry": 0.47, "isotope": "53Cr", "quadrupole_coupling_size_MHz": 3.93, "highest_NQR_line_MHz": 2.03}, "Rh1": {"Vzz_1e21_V_per_m2": -3.9, "asymmetry": 0.2}, "Rh2": {"Vzz_1e21_V_per_m2": 2.1, "asymmetry": 0.99}, "Ir1": {"Vzz_1e21_V_per_m2": -2.36, "asymmetry": 0.53, "Vzz_axis": "at 37° to its shortest bond (to Ir)", "isotope": "191Ir", "quadrupole_coupling_size_MHz": 46.5, "highest_NQR_line_MHz": 24.3}, "Ir2": {"Vzz_1e21_V_per_m2": 4.64, "asymmetry": 0.06, "Vzz_axis": "at 49° to its shortest bond (to Cr)", "isotope": "191Ir", "quadrupole_coupling_size_MHz": 91.5, "highest_NQR_line_MHz": 45.8}}}, "ground_state": {"method": "r²SCAN", "program": "dft", "energy_above_hull_meV_per_atom": 50, "magnetic_order": "antiferromagnetic"}, "notes_on_the_results": {"notes": ["By Löwdin's projections in the DFT code, Ir1's d orbitals hold 7.87 electrons, and dxy + dx²−y² − (dxz + dyz)/2 − dz² is +0.05, with z along the axis of Vzz; Ir2's d orbitals hold 7.88 electrons, and dxy + dx²−y² − (dxz + dyz)/2 − dz² is −0.07, with z along the axis of Vzz. These counts move charge from anions to cations, so they compare only between sites with like neighbours, and to about 0.03 electron. A positive imbalance makes Vzz more positive, but uneven p orbitals, which aren't counted, often outweigh it.", "The gradient at Ir1 and Ir2 is less sure than the known error says.", "At Cr, Rh1 and Rh2, a coarser mesh of k-points may change the gradient by up to a quarter, or by 0.04 × 10²¹ V/m² where it is small.", "Where the asymmetry is near 1, Vzz's sign and axis say little."]}, "run_times": {"this_property": ["r²SCAN single point with electric field gradients (18 atoms, 784 k-points, spin-polarised): 3.0 min on 16 vCPUs (Intel Xeon).", "r²SCAN single point with electric field gradients on a coarser k-mesh as a check (18 atoms, 350 k-points, spin-polarised): 56 s on 16 vCPUs (Intel Xeon).", "r²SCAN single point (18 atoms, 350 k-points, spin-polarised): 41 s on 16 vCPUs (AMD EPYC).", "Together these used 74 vCPU-minutes."]}}